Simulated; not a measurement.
{"subject": "A step of wet etching: the Ge–H bond of GeH₂(SiH₃)–H, attacked in water by HF with H₃O⁺, with 3 further water molecules", "context": "The cluster is a free molecule that stands for one site of SiGe, with no lattice to hold it. The etchant is met in acidified HF. Clusters and etchants are crossed systematically, so this needn't be a workable etch, and one step's rate isn't a film's etch rate.", "cluster_smiles": "[SiH3][GeH2:1][H:2]", "etchant_smiles": "[FH:3].[OH3+]", "numbered_atoms": "1 is the centre, 2 leaves it, and 3 or an atom like it attacks. Protons on N, O, S and halogens are free to move, so the names are of the starting forms.", "total_charge": 1, "method": {"search": "A learned potential (OrbMol-v2), with a correction for the solvent that we fitted to DFT, searched at random for the complexes, intermediates and saddles, with protons passing directly or by way of the other molecules. It kept only paths on which the named etchant breaks the named bond, though a water may bind the centre too, and which leave the cluster's other bonds whole. So an attack by another of the molecules, on another bond or on a capping group may be faster. Most of that search ran on a quicker network that we taught to copy the potential, which then refined the lowest. All structures are closed shells, so no path by way of radicals, or of the solid's own electrons and holes, was searched.", "structures_and_vibrations": "B3LYP-D4 in PySCF, in a C-PCM continuum of water with SMD's radii (but at least 2 Å for metals), then converged the lowest candidates, followed each saddle downhill to both its ends by relaxations in short steps, and gave the vibrations, by differences of its forces. Its basis is def2-SVP on H to F, and def2-TZVP on heavier atoms without the main groups' f functions, with diffuse functions on N, chalcogens and halogens. Every structure, vibration and energy here is from DFT or beyond. ", "energies": "Final energies are single points by PySCF, in the def2-TZVPD basis with density fitting, in SMD's continuum of water at 25 °C, with SMD18's radii for Br and I and at least 2 Å for each metal. Elements past Kr have def2's scalar-relativistic core potentials, and there is no other relativity, no spin–orbit coupling and no counterpoise correction. The second continuum is C-PCM, with 1.2 times the van der Waals radii (1.32 Å for H, and at least 2.4 Å for metals) and no surface tensions. The values in a vacuum are on the same structures. There most ions with two or more negative charges don't bind their last electrons, which only the basis holds in. CCSD(T) is a composite estimate of its basis limit in a vacuum, with ωB97M-V's solvation energy added: Hartree–Fock in quadruple zeta, MP2's correlation extrapolated from triple and quadruple zeta (both by PySCF), and Psi4's DLPNO-CCSD(T) less its local MP2 in triple zeta, with its normal cut-offs, but for a tight one on pairs and looser ones on triples. The bases are jun-cc-pV(n+d)Z for H, B to F and Al to Cl, cc-pwCVnZ for the d block, and aug-cc-pwCVnZ less its highest diffuse shell for the heavier p block, with core potentials from Cu on. The d block's outer cores and the heavier p block's d shells are correlated, and other cores are frozen. On 14 small reactions of ours, the local approximation was 0.014 eV (0.6% of their mean size) from canonical CCSD(T) on average, and at most 0.04 eV (3%), and bound every complex a little too weakly.", "charges_and_bond_orders": "Charges, Wiberg's bond orders (both in intrinsic atomic orbitals) and frontier levels are ωB97M-V's in SMD. Atoms are numbered by their lines in that point's own structure, and angles are in degrees.", "free_energies": "A free energy adds to each method's energy the zero-point and thermal terms of a rigid rotor and harmonic oscillator, with Grimme's free-rotor entropy for soft modes, at 1 mol/L. Each state is the lowest arrangement that was found for it, with no symmetry number or entropy of conformers, so values are for one bond. Changes of conformer and of hydrogen bonds, the moves of protons away from an intermediate's centre or within the reactants' and products' complexes, and a metal's uptake of water are all taken to be fast.", "barriers_and_rates": "The barrier is the largest rise in free energy along the path, from the separate reactants, their complex, or any intermediate that is reached before that rise's top. B3LYP-D4, with estimated thermal terms, judges which minima off the path are so reached. But where such a minimum seemed deep enough to raise the barrier, and its way in lay within about 30 kJ/mol of that top, ωB97M-V at 25 °C settles it for all methods. Every method's barrier is along the path that is lowest by ωB97M-V, which needn't be its own lowest. Rates are Eyring's, with no tunnelling or recrossing. The continuum is that of pure water at 25 °C at every temperature, which is a rough stand-in for a hot or concentrated bath, and its own entropy is counted in the energy. Bringing molecules together costs a gas's entropy here, so a barrier from the separate reactants probably grows too fast with temperature, by roughly 15 kJ/mol in 100 K, and these rates give no reliable activation energy."}, "known_errors": "These calculations missed their check against measurements, in every method. On 31 measured rates of molecules in water, ωB97M-V's barriers are 13 kJ/mol (17%) off on average, which is over a hundredfold in rate. It orders 49 of 53 clearly different pairs of molecules' rates rightly, but its differences are about as far off as the measured ones are large. Against 19 etch rates of Si, Ge and their compounds, each taken as one site's barrier, it's 27 kJ/mol (30%) off, and orders only 16 of 21 clear pairs rightly, so it doesn't predict selectivities. Its 22 activation energies are 30 kJ/mol (51%) too low on average. No molecule tested an oxidation, fluoride's attack on Si, or any bond of Si or Ge but Si–O, and nothing tested HfO₂, ZrO₂, a low-k film or any III–V compound but AlN. For bonds of Ge, ωB97M-V rightly makes SiGe slower than Si in TMAH, but with a barrier 40 kJ/mol (46%) too high. That of Ge in H₂O₂ is 57 (83%) too high, which wrongly makes it slower than Si there, though it really etches far faster. In our own tests, three new searches in place of the one, with an earlier and less thorough way of following them up, moved 102 barriers by 4 kJ/mol (6%) on average, 13 of them by over 10, and by at most 26. Converging and vibrating the structures again in a triple-zeta basis on every atom moved 21 smaller cases' barriers by 1.2 kJ/mol (1.4%) on average, and by at most 4. The forces leave out the grid's response. Adding it, on a finer grid, moved 34 structures' free energies by 0.3 kJ/mol on average (0.4% of a typical barrier), and by at most 3.", "separate_reactants": {"about": "The zero of every level is the cluster alone at 1 mol/L, and the etchant together with its waters at 1 mol/L, each in the continuum. That leaves out the coming together of HF and H₃O⁺ from a dilute bath, whose free energy is +21 kJ/mol by ωB97M-V at 1 mol/L, from three waters round each.", "cluster": {"centre": "Ge2", "centre's_charge": 0.23, "centre's_neighbours": [{"atoms": "Ge2–H6", "group": "H, which leaves", "length_ang": 1.542, "bond_order": 0.97, "charge": -0.09}, {"atoms": "Ge2–Si1", "group": "SiH₃", "length_ang": 2.39, "bond_order": 1.01, "charge": 0.43, "angle_from_the_leaving_atom": 111}, {"atoms": "Ge2–H7", "group": "H", "length_ang": 1.542, "bond_order": 0.97, "charge": -0.09, "angle_from_the_leaving_atom": 108}, {"atoms": "Ge2–H8", "group": "H", "length_ang": 1.542, "bond_order": 0.97, "charge": -0.09, "angle_from_the_leaving_atom": 108}], "highest_filled_eV": -10.049, "lowest_empty_eV": 1.314}, "etchant_with_its_waters": {"molecules": "HF + H₃O⁺ + 3 H₂O", "highest_filled_eV": -12.274, "imaginary_modes_counted_as_real_per_cm": ["30i"]}}, "mechanism": "direct: no adduct of the new group was found to lie on the path", "lowest_path_found": [{"point": "the reactants' complex", "molecules": "GeSiH₆ + HF + H₃O⁺ + 3 H₂O", "free_energy_at_25_C_kJ_per_mol": {"ωB97M-V": 32.2, "PBE0-D3(BJ)": 29.3, "r²SCAN-D4": 32.0, "LC-ωPBE-D3(BJ)": 30.0, "CCSD(T)": 35.0, "ωB97M-V in C-PCM": 46.7}, "energy_without_thermal_terms_by_ωB97M-V_kJ_per_mol": -18.6, "centre": "Ge2", "centre's_charge": 0.22, "centre's_neighbours": [{"atoms": "Ge2–H3", "group": "H, which leaves", "length_ang": 1.543, "bond_order": 0.97, "charge": -0.09}, {"atoms": "Ge2–Si1", "group": "SiH₃", "length_ang": 2.391, "bond_order": 1.01, "charge": 0.42, "angle_from_the_leaving_atom": 111}, {"atoms": "Ge2–H12", "group": "H", "length_ang": 1.542, "bond_order": 0.97, "charge": -0.08, "angle_from_the_leaving_atom": 108}, {"atoms": "Ge2–H13", "group": "H", "length_ang": 1.544, "bond_order": 0.97, "charge": -0.09, "angle_from_the_leaving_atom": 108}]}, {"point": "saddle 1", "what": "Between the two ends of its descents, Ge2–F4 forms, Ge2–H3 breaks, H14 moves from F4 to O8, H15 moves from O5 to H3 and H23 moves from O8 to O7.", "unstable_mode_per_cm": "783i", "that_mode_mostly_changes": ["O5–H15", "H3–H15"], "free_energy_at_25_C_kJ_per_mol": {"ωB97M-V": 135.1, "PBE0-D3(BJ)": 130.8, "r²SCAN-D4": 122.2, "LC-ωPBE-D3(BJ)": 138.5, "CCSD(T)": 148.9, "ωB97M-V in C-PCM": 142.9}, "energy_without_thermal_terms_by_ωB97M-V_kJ_per_mol": 88.4, "centre": "Ge2", "centre's_charge": 0.48, "centre's_neighbours": [{"atoms": "Ge2–H3", "group": "H, which leaves", "length_ang": 1.776, "bond_order": 0.42, "charge": -0.17}, {"atoms": "Ge2–Si1", "group": "SiH₃", "length_ang": 2.384, "bond_order": 0.98, "charge": 0.45, "angle_from_the_leaving_atom": 97}, {"atoms": "Ge2–F4", "group": "F", "length_ang": 2.167, "bond_order": 0.24, "charge": -0.62, "hydrogen_bonds_accepted": 1, "angle_from_the_leaving_atom": 177}, {"atoms": "Ge2–H12", "group": "H", "length_ang": 1.529, "bond_order": 0.95, "charge": -0.07, "angle_from_the_leaving_atom": 93}, {"atoms": "Ge2–H13", "group": "H", "length_ang": 1.532, "bond_order": 0.95, "charge": -0.06, "angle_from_the_leaving_atom": 89}], "other_changing_bonds": [{"atoms": "H3–H15", "length_ang": 0.966, "bond_order": 0.42}, {"atoms": "F4–H14", "length_ang": 1.301, "bond_order": 0.28}, {"atoms": "O5–H15", "length_ang": 1.295, "bond_order": 0.36}, {"atoms": "O7–H23", "length_ang": 1.495, "bond_order": 0.21}, {"atoms": "O8–H14", "length_ang": 1.087, "bond_order": 0.55}, {"atoms": "O8–H23", "length_ang": 1.041, "bond_order": 0.62}]}, {"point": "the products' complex", "molecules": "GeSiH₅F + H₃O⁺ + H₂ + 3 H₂O", "free_energy_at_25_C_kJ_per_mol": {"ωB97M-V": 14.0, "PBE0-D3(BJ)": 25.4, "r²SCAN-D4": 21.1, "LC-ωPBE-D3(BJ)": 22.7, "CCSD(T)": 16.4, "ωB97M-V in C-PCM": 18.7}, "energy_without_thermal_terms_by_ωB97M-V_kJ_per_mol": -22.5, "centre": "Ge2", "centre's_charge": 0.72, "centre's_neighbours": [{"atoms": "Ge2–H3", "group": "H₂, which leaves", "length_ang": 3.485, "bond_order": 0, "charge": -0.0}, {"atoms": "Ge2–Si1", "group": "SiH₃", "length_ang": 2.396, "bond_order": 0.97, "charge": 0.43}, {"atoms": "Ge2–F4", "group": "F", "length_ang": 1.844, "bond_order": 0.54, "charge": -0.57, "hydrogen_bonds_accepted": 1}, {"atoms": "Ge2–H12", "group": "H", "length_ang": 1.536, "bond_order": 0.95, "charge": -0.07}, {"atoms": "Ge2–H13", "group": "H", "length_ang": 1.536, "bond_order": 0.95, "charge": -0.08}]}], "barrier": {"at_25_C_kJ_per_mol": {"ωB97M-V": 135.1, "PBE0-D3(BJ)": 130.8, "r²SCAN-D4": 122.2, "LC-ωPBE-D3(BJ)": 138.5, "CCSD(T)": 148.9, "ωB97M-V in C-PCM": 142.9}, "range_over_the_methods_kJ_per_mol": 26.7, "that_range_as_percent_of_ωB97M-V's_barrier": 20, "by_ωB97M-V_it_runs": "from the separate reactants to saddle 1", "its_parts_by_ωB97M-V_kJ_per_mol": {"energy_in_a_vacuum": 76.6, "the_continuum": 11.8, "zero_point_energy": 0.4, "thermal_enthalpy": 2.4, "minus_T_times_entropy": 43.9}, "the_same_rise_by_the_structures'_B3LYP-D4_kJ_per_mol": 132.3}, "rates": [{"celsius": 25, "barrier_by_ωB97M-V_kJ_per_mol": 135.1, "log10_of_the_rate_per_second_with_1_mol_per_L_of_etchant_with_its_parts_together": {"ωB97M-V": -10.9, "PBE0-D3(BJ)": -10.1, "r²SCAN-D4": -8.6, "LC-ωPBE-D3(BJ)": -11.5, "CCSD(T)": -13.3, "ωB97M-V in C-PCM": -12.2}}, {"celsius": 80, "barrier_by_ωB97M-V_kJ_per_mol": 143.9, "log10_of_the_rate_per_second_with_1_mol_per_L_of_etchant_with_its_parts_together": {"ωB97M-V": -8.4, "PBE0-D3(BJ)": -7.8, "r²SCAN-D4": -6.5, "LC-ωPBE-D3(BJ)": -8.9, "CCSD(T)": -10.5, "ωB97M-V in C-PCM": -9.6}}], "net_reaction": {"about": "That bond's reaction with the neutral reagent, between separate molecules in the continuum with no explicit water, each at 1 mol/L but for water, which is pure. Against eight measured equilibria, ωB97M-V's net reactions are 28 kJ/mol (109%) too favourable for the four in which HF replaces a borate's OH, and 6 (47%) off on average for the rest. Against the NBS tables (Wagman et al., J. Phys. Chem. Ref. Data 11, Suppl. 2, 1982), ωB97M-V in SMD hydrates a lone HF 14 kJ/mol (43%) too weakly, and a water 4 kJ/mol (16%) too strongly, which by itself makes the side with HF too high.", "smiles": "F + [SiH3][GeH3] >> [F][GeH2][SiH3] + [H][H]", "free_energy_at_25_C_kJ_per_mol": {"ωB97M-V": -25.3, "PBE0-D3(BJ)": -16.9, "r²SCAN-D4": -29.1, "LC-ωPBE-D3(BJ)": -20.6, "CCSD(T)": -17.2, "ωB97M-V in C-PCM": -25.4}, "energy_without_thermal_terms_by_ωB97M-V_kJ_per_mol": -21.6}, "starts_in_the_search": 9809, "series": ["Ge–H, with H or SiH₃ on the centre, in which what changes is the number of SiH₃ groups on the centre", "Ge(SiH₃)–H, with H or OH on the centre, in which what changes is the number of OH groups on the centre", "Ge(SiH₃)–H, with H or F on the centre, in which what changes is the number of F groups on the centre", "GeH₂(SiH₃)–H with each etchant"], "structures_ang": {"the separate cluster": ["Si -0.064 -1.006 -0.659", "Ge 0.063 0.990 0.649", "H -1.444 -1.201 -1.174", "H 0.865 -0.924 -1.816", "H 0.305 -2.189 0.162", "H -0.323 2.220 -0.197", "H 1.495 1.201 1.182", "H -0.896 0.911 1.854"], "the reactants' complex": ["Si -0.132 1.173 -1.912", "Ge -2.412 1.259 -1.196", "H -2.525 1.872 0.216", "F 3.036 -0.989 0.504", "O -0.302 0.656 2.002", "O 2.031 1.146 1.458", "O -0.978 -1.696 0.828", "O 1.393 -2.582 -0.092", "H -0.063 1.047 -3.391", "H 0.560 0.010 -1.306", "H 0.585 2.412 -1.509", "H -3.263 2.113 -2.156", "H -3.014 -0.162 -1.146", "H 2.284 -1.711 0.218", "H -0.908 1.339 1.668", "H 2.092 1.857 0.795", "H -0.586 -0.193 1.569", "H 0.964 0.944 1.674", "H 2.443 0.316 1.053", "H -1.396 -2.319 1.444", "H -1.634 -1.557 0.123", "H 1.333 -2.659 -1.059", "H 0.495 -2.275 0.217"], "saddle 1": ["Si -1.844 -0.489 1.211", "Ge -1.034 -1.224 -0.908", "H -0.157 -2.649 -0.313", "F -2.152 0.447 -1.717", "O 1.767 -2.250 0.802", "O 1.905 0.373 1.324", "O 1.375 2.081 -0.806", "O -1.066 2.534 -1.319", "H -1.335 -1.354 2.303", "H -3.327 -0.531 1.195", "H -1.391 0.906 1.436", "H 0.215 -0.611 -1.544", "H -1.871 -2.142 -1.804", "H -1.572 1.595 -1.527", "H 0.662 -2.443 0.156", "H 1.811 -1.274 1.030", "H 1.679 -2.724 1.648", "H 1.363 0.619 2.093", "H 2.815 0.584 1.589", "H 1.801 1.659 -1.570", "H 1.522 1.459 -0.052", "H -1.101 3.093 -2.115", "H -0.065 2.339 -1.112"], "the products' complex": ["Si 1.761 0.472 -1.277", "Ge 2.676 -1.349 -0.017", "H -0.125 -2.675 -1.613", "F 2.004 -1.123 1.685", "O -1.952 -1.012 0.247", "O -2.214 1.571 -0.707", "O -0.522 2.208 1.378", "O -0.420 -0.220 2.101", "H 2.352 0.414 -2.637", "H 2.133 1.743 -0.612", "H 0.290 0.336 -1.352", "H 4.188 -1.310 0.250", "H 2.183 -2.762 -0.362", "H 0.502 -0.570 1.975", "H -0.766 -2.794 -2.008", "H -1.499 -1.568 -0.409", "H -2.108 -0.147 -0.204", "H -3.103 1.960 -0.729", "H -1.841 1.739 -1.589", "H -1.155 2.121 0.624", "H -0.950 2.801 2.016", "H -1.023 -0.633 1.358", "H -0.412 0.797 1.883"]}, "run_times": ["search by a learned potential (OrbMol-v2) plus a model of solvation, 2 runs (15 to 23 atoms): 392 to 1,120 s each on 16 vCPUs (AMD EPYC).", "convergence of saddles, with the descents to their ends, by B3LYP-D4 in C-PCM water, in PySCF (23 atoms): 526 s on 8 vCPUs (AMD EPYC).", "relaxation of the lowest candidates by B3LYP-D4 in C-PCM water, in PySCF, 2 runs (23 atoms): 410 to 513 s each on 8 vCPUs (AMD EPYC, Intel Xeon).", "vibrations by B3LYP-D4 in C-PCM water, in PySCF, 3 runs (23 atoms): 469 to 847 s each on 16 vCPUs (AMD EPYC, Intel Xeon).", "search by a learned potential (OrbMol-v2) plus a model of solvation, 4 runs (2 to 8 atoms): 11 to 25 s each on 4 vCPUs (AMD EPYC).", "relaxation of the lowest candidates by B3LYP-D4 in C-PCM water, in PySCF, 5 runs (2 to 15 atoms): 12 to 165 s each on 4 vCPUs (AMD EPYC, Intel Xeon).", "vibrations by B3LYP-D4 in C-PCM water, in PySCF, 5 runs (2 to 15 atoms): 4 to 311 s each on 4 vCPUs (AMD EPYC, Intel Xeon).", "def2-TZVPD single points in PySCF, in four functionals in SMD water, and in ωB97M-V also in C-PCM and a vacuum, 8 runs (2 to 23 atoms): 5 to 492 s each on 4 vCPUs (AMD EPYC, Intel Xeon)."]}